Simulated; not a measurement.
{"formula": "Pa2NiC2", "space_group": "I4/mmm", "property": "optical response and colour of a metal", "method": {"name": "r²SCAN", "program": "dft", "known_error": "In our tests on 21 metals, its reflectance near 633 nm missed the measured one by 4 percentage points in the median, but by 19 to 28 in copper, TiN and AuAl₂, and in an earlier test by 38 in VN."}, "notes": ["The spectrum is that of independent particles, without local fields or spin–orbit coupling. The free electrons' damping isn't calculated, but taken as 0.1 eV. The transitions between bands are smeared by 0.1 eV, and their lifetimes, which would smooth peaks and dips, are left out.", "A reflectance is a flat surface's at normal incidence, and the colour is that of its mirror reflection in daylight. They and ε are means over polarisations. The film is free-standing and has that mean ε, and the sunlight is AM1.5G. The sphere is far smaller than the wavelength, and a value for a range is a mean over photon energy.", "Correlation, which makes the electrons of a narrow f band heavier, is left out, so the real plasma energies are probably lower. r²SCAN misplaces the f levels of Pa, so the transitions from or to them are unreliable.", "The lowest plasmon is taken as the first energy at which ε₁ rises through zero with an ε₂ under 2, or under 5 if that zero is sharp. The strongest peak of energy loss can lie far higher. Over 8 eV ε₁ often grazes zero, so the plasmon can be many eV wide, and another zero could have counted. Its energy hasn't been tested against measurement.", "The remaining notes are on the crystal's structure and ground state.", "Few compounds of Pa have been made, so a missing competing phase is likelier than usual.", "DFT can miss strong correlation in the 5f bands of protactinium, so the real states at the Fermi level may be quite different."], "values": {"unscreened_plasma_energy_of_free_electrons_eV": 3.3, "least_unscreened_plasma_energy_over_polarisations_eV": 2.08, "polarisation_of_plasmon_and_onset": "across c", "lowest_plasmon_eV": 16.84, "interband_onset_eV": null, "reflectance_percent": {"450 nm": 49, "550 nm": 49, "633 nm": 46, "650 nm": 45}, "permittivity_at_633_nm": {"ε1": 16, "ε2": 17}, "interband_ε2": {"0.5 eV": 38, "0.75 eV": 30, "1 eV": 13, "1.25 eV": 14, "1.5 eV": 13, "2 eV": 19, "3 eV": 23, "5 eV": 8.1}, "colour_CIELAB": {"L*": 75, "a*": -1, "b*": 1, "C*": 1}, "sunlight_absorbed_by_an_opaque_piece_percent": 51, "daylight_through_a_10_nm_film_percent": 22, "width_of_hyperbolic_range_eV": 0.0, "absorption_of_a_small_sphere_in_water_um2_per_um3": {"400 to 700 nm": 11, "700 to 1350 nm": 6.4}, "mean_interband_ε2_from_800_to_2500_nm": 21}, "structure": {"cell": {"a": 3.588, "c": 11.923}, "sites": [["Pa", "4e", 0, 0, 0.3554], ["Ni", "2a", 0, 0, 0], ["C", "4e", 0, 0, 0.1621]], "relaxed_in": "r²SCAN", "starting_structure": "a guess, made by putting other elements into another crystal's structure, and relaxing or resizing it with learned potentials"}, "ground_state": {"method": "r²SCAN", "program": "dft", "energy_above_hull_meV_per_atom": 0, "magnetic_order": "none"}, "notes_on_the_results": {"notes": ["The free electrons' plasma energy is 3.30 eV (3.8 across c and 2.1 along c). The plasmon is given for light polarised across c, where the crystal conducts best. That polarisation's ε₁ first rises through zero at 1.16 eV, but with an ε₂ of 9.0 that is too damped to count as a plasmon. The lowest zero that is sharp, or has little loss, is the plasmon at 16.84 eV.", "Up to 8 eV, the mean ε₂ of the transitions between bands has local peaks of 40 at 0.6 eV, 21 at 2.2 eV and 22 at 3.0 eV. For light polarised across c, the ε₂ of the transitions between bands is already over 1 at 0.3 eV, the lowest energy that is looked at, so no onset is given. A clear window, in which it stays under 1 just above the plasmon, is looked for only where the plasmon lies under 5 eV.", "At 633 nm, depending on the polarisation, it reflects 43% across c and 52% along c, a contrast of 9 points.", "Between 0.5 and 5 eV, a small sphere of it in water absorbs with its most prominent peak at 1.13 eV, where its cross-section for each volume is 9.0 μm² per μm³ and ε is −1.5 + 9.4i for the polarisation that absorbs most. By 5 eV that cross-section has risen further, to 53. The sphere's plasmon needs ε₁ near −3.5 and a small ε₂.", "From 4.60 eV to 5.83 eV, ε₁ is negative for one polarisation and positive for another, and that is the widest of several such stretches. But to count as hyperbolic it has to be larger in size than ε₂ in both, and no such range is 0.05 eV wide. Within that stretch it comes nearest at 5.08 eV, where ε is 1.6 + 7.9i across c and −2.5 + 8.3i along c."]}, "run_times": {"this_property": ["r²SCAN single point with independent-particle optics (5 atoms, 800 k-points, 400-point k-mesh for the optics, 80 bands, k·p interpolation between the k-points): 58 s on 4 vCPUs (Intel Xeon)."]}}